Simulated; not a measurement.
{"formula": "Cs3SnGe2Cl9", "space_group": "P-3m1", "property": "band gap", "method": {"name": "HSE06, without phonons or spin–orbit coupling, but for the values that name the coupling", "program": "dft", "known_error": "In our tests on 31 oxides and halides of Zn, Cd, Ga, In, Ge, Sn or Sb, HSE06's gap was nearly always narrower than the measured one, by 0.55 eV on average."}, "notes": ["The change that spin–orbit coupling makes to the gap is from HSE06 made self-consistent with it.", "If this is a halide perovskite, its gap with the coupling is far too narrow: in our tests by 0.5 eV with germanium, and in static cubic cells by 1.1 to 2.1 with tin and 1.5 with lead."], "structure": {"cell": {"a": 7.529, "c": 9.227}, "sites": [["Cs", "1a", 0, 0, 0], ["Cs", "2d", "1/3", "2/3", 0.3285], ["Sn", "1b", 0, 0, 0.5], ["Ge", "2d", "1/3", "2/3", 0.8398], ["Cl", "3e", 0.5, 0, 0], ["Cl", "6i", 0.1718, 0.8282, 0.6735]], "relaxed_in": "r²SCAN+rVV10", "starting_structure": "a calculated one from the Alexandria database"}, "values": {"band_gap_eV": 1.22, "gap_type": "direct", "valence_top_at": "A", "conduction_bottom_at": "A", "least_direct_gap_eV": 1.22, "band_gap_with_spin_orbit_eV": 1.0, "least_direct_gap_with_spin_orbit_eV": 1.0}, "ground_state": {"method": "r²SCAN+rVV10", "program": "dft", "energy_above_hull_meV_per_atom": 43, "band_gap_eV": 0.83, "band_gap_with_spin_orbit_eV": 0.61, "magnetic_order": "none"}, "run_times": {"this_property": ["HSE06 single point with band energies (15 atoms, 36 k-points, bands at 1 k-point): 32 s on 16 vCPUs (Intel Xeon).", "HSE06 single point (15 atoms, 18 k-points): 24 s on 16 vCPUs (Intel Xeon).", "HSE06+SOC single point (15 atoms, 18 k-points): 1.9 min on 16 vCPUs (Intel Xeon).", "Together these used 45 vCPU-minutes."]}}